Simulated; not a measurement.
{"material": "amorphous SiO₂/largely crystalline HfO₂ with an oxide layer of 50% Al and 50% Y", "family": "dipole layers between amorphous silica and largely crystalline hafnia", "design": {"dopant": "Y", "codopant": "Al", "share": 50}, "added_cations_1e14_per_cm2": {"Al": 3.63, "Y": 3.63}, "method": "Learned potentials made this structure. NEP89 quenched the two films, and PET-MAD relaxed them, and then, with every mass set to 25 u, melted the middle of the stack at 5000 K, held it at 3200 K for 4.5 ps, cooled it to 1400 K in 9 ps and then to 100 K, and relaxed it. r²SCAN at 500 eV (PAW, Γ point, dipole correction) then relaxed it for up to 12 steps, towards 0.12 eV/Å. Atoms tagged 0 stayed where the potentials put them, and those tagged 2 moved as one body. The undoped stacks' and crystalline oxides' values were calculated beforehand in the DFT code, with the same PAW files. A threshold shift is the vacuum step of a blank, which is the same stack with a layer of HfO₂, less this stack's.", "check_against_measurements": "This method missed its check: for six elements, differences between mean shifts were 0.32 V off, where 0.25 was allowed and predicting no change gives 0.44. That supports a large change's direction, and not its size. The other quantities are unchecked. Measured with Al alone, in other stacks: +40 mV for each 10¹⁴/cm² (Suarez-Segovia et al., IEEE Electron Device Letters), and +0.12 V for 0.56 nm of its oxide (Zheng et al., IEEE Transactions on Electron Devices, 2022). Measured with Y alone, in other stacks: −0.14 V for 0.1 nm of its oxide, and −0.22 V for 0.7 nm (Zheng et al., IEEE Transactions on Electron Devices, 2022).", "limits": "There is no silicon channel, gate metal or fixed charge, and the layer was put at the interface by hand. The potentials have no explicit long-range electrostatics. PET-MAD's energies favour large dipoles more than r²SCAN's do, so it probably exaggerates differences between layers. The slab's free faces can set its gap. The melt's height is fixed by an assumed volume for each oxide, which the added thickness mostly repeats.", "note": "This is one small glass. Its step scatters from glass to glass by 0.6 to 1.2 V, depending on the layer, so only the mean of many is a prediction. A state's shares are as the DFT code divides it among the atoms, and another division would give other shares.", "zero_of_the_shifts": "The blank only adds HfO₂ to HfO₂, which should shift nothing, yet its vacuum step lies 0.26 ± 0.05 V from that of the stack with no layer, for an unknown cause. So the zero of these shifts is unsure by about that much, and those from the blank were mostly more negative than the measured ones. This layer's mean shift is negative from the blank and positive from the stack with no layer, so the calculation doesn't show which way it moves a threshold.", "threshold_shift_of_all_cells_V": {"mean": -0.181, "standard_error": 0.07, "cells": 128, "mean_from_the_stack_with_no_layer": 0.084}, "r2SCAN": {"vacuum_step_hafnia_less_silica_eV": -1.984, "slab_gap_eV": 3.769, "highest_filled_state_shares": {"O": 0.95, "Si": 0.03, "Hf": 0.0, "Al": 0.0, "Y": 0.02}, "lowest_empty_state_shares": {"O": 0.39, "Si": 0.0, "Hf": 0.61, "Al": 0.0, "Y": 0.0}, "threshold_shift_V": 0.968, "largest_force_left_eV_per_angstrom": 0.104, "dopants": {"Al": {"effective_coordination_number": 4.11, "oxygen_bond_angstrom": 1.785, "share_of_its_oxygens_on_Si": 0.59, "share_of_its_oxygens_on_Hf": 0.47}, "Y": {"effective_coordination_number": 4.59, "oxygen_bond_angstrom": 2.238, "share_of_its_oxygens_on_Si": 0.6, "share_of_its_oxygens_on_Hf": 0.5}}, "Si_O_Si_bridges": 40, "oxygens_on_one_Si": 16, "O_O_bonds": 0}, "structure_from_the_learned_potentials": {"cell_angstrom": [10.5, 10.5, 29.0], "elements": "O Si O O O Si Si Si Si O O Si O O O O Si O O O O O O Si O Si O O O O O Si O O O O Si O O Si O O Si O Si Si O O O Si Si Si Si O Si Si O Si O O O Si Si O O O O O O O O O O Hf O O O Hf Hf Hf O O O Hf O O O O Hf Hf Hf Hf O Hf Hf O O O O O Hf Hf O O O Hf Hf Hf O O O O O O O Hf O O O O O O O Hf O O Hf Hf Hf O O Hf O O O O Hf O O O O O O Hf Al Y Al O Y O O O O Y O O Y O Al O O O O Al", "tags": "10011101111111000001100011010111011110101011100001010001110100000111000122221112212121111111212211222121222122221112111221121212211122112211221211111111111111111111", "positions_angstrom": [[4.508, 9.324, 11.994], [4.524, 10.298, 5.879], [1.972, 4.996, 6.425], [3.271, 10.387, 9.939], [4.921, 5.833, 10.245], [3.369, 2.999, 11.598], [3.104, 3.962, 6.996], [1.772, 2.914, 14.907], [5.878, 9.161, 11.044], [0.618, 8.28, 10.666], [5.743, 7.058, 15.875], [0.866, 8.39, 12.275], [3.334, 1.396, 12.01], [7.212, 2.369, 9.985], [4.598, 0.019, 7.517], [3.506, 0.895, 5.216], [0.924, 6.164, 6.891], [7.426, 4.479, 6.272], [9.435, 8.549, 8.589], [1.059, 6.234, 15.571], [6.668, 7.865, 11.498], [1.912, 10.171, 6.821], [0.801, 6.593, 8.46], [9.848, 1.529, 6.224], [1.634, 4.307, 13.985], [4.636, 5.117, 13.732], [3.828, 8.836, 5.655], [8.408, 1.272, 12.32], [4.62, 3.964, 6.328], [4.105, 3.793, 12.91], [4.418, 3.214, 10.376], [10.317, 7.394, 9.532], [3.237, 8.404, 8.174], [5.68, 6.095, 13.019], [9.231, 3.827, 13.25], [1.26, 6.781, 12.869], [3.237, 10.335, 11.57], [7.57, 10.186, 7.473], [9.37, 3.005, 10.57], [2.565, 8.672, 6.699], [5.932, 1.874, 13.327], [9.697, 3.078, 6.63], [8.466, 1.584, 10.709], [3.447, 6.134, 14.219], [1.824, 5.951, 14.202], [2.15, 1.126, 6.099], [9.974, 0.565, 7.537], [9.91, 5.659, 6.507], [6.497, 2.114, 6.86], [4.667, 4.499, 9.406], [7.138, 0.727, 6.289], [6.94, 0.731, 12.868], [8.919, 4.444, 6.978], [8.658, 4.427, 8.597], [4.135, 9.626, 8.802], [7.962, 3.841, 9.916], [5.48, 9.074, 9.495], [9.354, 2.952, 14.569], [6.092, 4.233, 8.475], [8.495, 1.625, 15.058], [2.488, 2.455, 6.995], [8.942, 10.105, 8.355], [6.124, 3.7, 6.931], [1.508, 7.546, 6.217], [8.492, 1.073, 5.444], [7.394, 4.902, 10.951], [8.888, 0.297, 9.839], [9.726, 6.212, 10.442], [3.309, 4.565, 8.461], [6.03, 0.002, 5.343], [0.724, 1.404, 5.366], [9.205, 4.094, 15.758], [3.583, 2.774, 21.966], [5.333, 3.891, 22.247], [0.086, 5.301, 21.765], [5.326, 5.262, 23.716], [3.277, 9.038, 17.868], [8.796, 8.107, 17.918], [7.185, 5.227, 19.571], [7.086, 1.308, 23.357], [7.083, 0.051, 21.775], [10.34, 1.629, 18.475], [1.832, 0.012, 23.729], [6.889, 0.025, 19.654], [7.08, 8.025, 21.958], [5.247, 9.343, 20.073], [1.765, 6.602, 19.317], [3.799, 1.107, 17.78], [7.099, 0.369, 16.172], [3.62, 0.158, 19.58], [1.426, 2.874, 18.39], [5.322, 2.54, 18.092], [3.571, 5.302, 21.766], [0.205, 0.074, 19.575], [8.836, 3.89, 22.25], [8.829, 5.265, 23.717], [1.966, 1.323, 19.72], [8.713, 9.604, 16.366], [8.838, 0.012, 23.727], [5.333, 0.013, 23.73], [5.33, 9.143, 22.257], [3.511, 5.202, 19.605], [3.58, 0.05, 21.773], [5.379, 4.361, 20.136], [0.085, 2.775, 21.968], [3.576, 6.553, 23.351], [1.833, 3.892, 22.254], [3.238, 10.444, 16.118], [0.084, 0.052, 21.769], [0.079, 8.026, 21.961], [5.337, 2.455, 23.777], [1.825, 7.705, 23.78], [8.844, 4.235, 20.13], [5.286, 1.43, 19.831], [7.009, 9.098, 18.209], [3.584, 1.306, 23.357], [5.352, 4.315, 14.96], [0.24, 8.849, 18.306], [6.961, 6.652, 18.131], [1.836, 2.455, 23.784], [5.331, 7.702, 23.779], [3.173, 2.04, 14.812], [6.75, 4.057, 17.931], [7.078, 6.555, 23.346], [3.551, 3.68, 18.309], [7.076, 5.301, 21.761], [5.376, 7.982, 17.61], [8.831, 9.143, 22.253], [0.085, 1.304, 23.357], [9.026, 6.835, 19.554], [4.353, 6.661, 18.677], [0.013, 5.561, 19.747], [7.087, 2.776, 21.963], [8.826, 7.705, 23.778], [1.578, 3.29, 16.436], [1.683, 4.105, 20.111], [1.829, 9.143, 22.254], [3.578, 8.026, 21.967], [1.948, 9.322, 20.126], [0.373, 2.143, 14.459], [1.83, 5.263, 23.727], [8.834, 2.456, 23.784], [8.822, 9.802, 20.015], [0.079, 6.557, 23.351], [6.261, 6.158, 11.325], [0.03, 4.59, 11.687], [1.891, 8.23, 18.703], [1.934, 3.619, 11.341], [10.164, 10.374, 14.884], [5.638, 1.959, 16.081], [7.085, 1.222, 18.041], [5.431, 9.678, 16.257], [0.202, 4.632, 18.015], [5.273, 8.419, 14.186], [1.342, 0.053, 16.158], [9.082, 6.579, 16.65], [7.131, 5.349, 16.226], [6.558, 0.067, 11.407], [10.325, 5.313, 16.423], [6.922, 10.091, 14.043], [3.426, 9.205, 14.648], [10.277, 8.945, 13.288], [2.022, 9.561, 12.262], [4.934, 2.576, 14.562]]}, "structure_after_r2SCAN": {"cell_angstrom": [10.5, 10.5, 29.0], "elements": "O Si O O O Si Si Si Si O O Si O O O O Si O O O O O O Si O Si O O O O O Si O O O O Si O O Si O O Si O Si Si O O O Si Si Si Si O Si Si O Si O O O Si Si O O O O O O O O O O Hf O O O Hf Hf Hf O O O Hf O O O O Hf Hf Hf Hf O Hf Hf O O O O O Hf Hf O O O Hf Hf Hf O O O O O O O Hf O O O O O O O Hf O O Hf Hf Hf O O Hf O O O O Hf O O O O O O Hf Al Y Al O Y O O O O Y O O Y O Al O O O O Al", "tags": "10011101111111000001100011010111011110101011100001010001110100000111000122221112212121111111212211222121222122221112111221121212211122112211221211111111111111111111", "positions_angstrom": [[4.526, 9.327, 11.937], [4.524, 10.298, 5.879], [1.972, 4.996, 6.425], [3.28, 10.408, 9.926], [4.938, 5.862, 10.226], [3.407, 3.018, 11.56], [3.104, 3.962, 6.996], [1.743, 3.11, 14.784], [5.914, 9.195, 11.002], [0.674, 8.354, 10.572], [5.726, 7.318, 15.857], [0.859, 8.484, 12.178], [3.423, 1.426, 11.999], [7.253, 2.37, 9.989], [4.598, 0.019, 7.517], [3.506, 0.895, 5.216], [0.924, 6.164, 6.891], [7.426, 4.479, 6.272], [9.435, 8.549, 8.589], [1.084, 6.42, 15.458], [6.734, 7.913, 11.431], [1.912, 10.171, 6.821], [0.801, 6.593, 8.46], [9.848, 1.529, 6.224], [1.6, 4.48, 13.829], [4.655, 5.242, 13.67], [3.828, 8.836, 5.655], [8.471, 1.279, 12.3], [4.62, 3.964, 6.328], [4.136, 3.875, 12.879], [4.463, 3.241, 10.36], [10.332, 7.427, 9.51], [3.237, 8.404, 8.174], [5.722, 6.19, 12.965], [9.181, 3.969, 13.167], [1.299, 6.921, 12.766], [3.266, 10.37, 11.552], [7.57, 10.186, 7.473], [9.417, 3.027, 10.558], [2.565, 8.672, 6.699], [5.99, 2.005, 13.235], [9.697, 3.078, 6.63], [8.531, 1.604, 10.686], [3.462, 6.26, 14.124], [1.834, 6.106, 14.094], [2.15, 1.126, 6.099], [9.974, 0.565, 7.537], [9.91, 5.659, 6.507], [6.497, 2.114, 6.86], [4.682, 4.528, 9.384], [7.138, 0.727, 6.289], [6.965, 0.821, 12.819], [8.919, 4.444, 6.978], [8.658, 4.427, 8.597], [4.135, 9.626, 8.802], [7.986, 3.848, 9.922], [5.5, 9.088, 9.463], [9.319, 3.156, 14.52], [6.092, 4.233, 8.475], [8.447, 1.85, 15.01], [2.488, 2.455, 6.995], [8.942, 10.105, 8.355], [6.124, 3.7, 6.931], [1.508, 7.546, 6.217], [8.492, 1.073, 5.444], [7.408, 4.921, 10.931], [8.917, 0.296, 9.84], [9.744, 6.279, 10.465], [3.309, 4.565, 8.461], [6.03, 0.002, 5.343], [0.724, 1.404, 5.366], [9.209, 4.334, 15.673], [3.594, 3.246, 21.873], [5.344, 4.363, 22.154], [0.097, 5.773, 21.673], [5.338, 5.734, 23.623], [3.274, 9.466, 17.811], [8.86, 8.411, 17.788], [7.179, 5.589, 19.479], [7.097, 1.78, 23.264], [7.095, 0.524, 21.682], [10.49, 1.937, 18.261], [1.843, 0.484, 23.636], [6.907, 0.449, 19.536], [7.092, 8.497, 21.865], [5.28, 9.782, 19.957], [1.762, 6.978, 19.186], [3.462, 1.638, 17.678], [7.132, 0.563, 16.144], [3.58, 0.569, 19.469], [1.613, 3.163, 18.27], [5.267, 2.876, 17.837], [3.582, 5.774, 21.673], [0.219, 0.466, 19.477], [8.848, 4.362, 22.157], [8.841, 5.737, 23.624], [1.963, 1.724, 19.779], [8.76, 9.806, 16.195], [8.85, 0.484, 23.634], [5.345, 0.485, 23.637], [5.342, 9.615, 22.164], [3.527, 5.623, 19.518], [3.591, 0.522, 21.68], [5.382, 4.824, 20.088], [0.097, 3.247, 21.875], [3.588, 7.025, 23.258], [1.845, 4.364, 22.161], [3.225, 10.765, 15.968], [0.096, 0.525, 21.676], [0.09, 8.499, 21.868], [5.348, 2.927, 23.684], [1.837, 8.177, 23.688], [8.835, 4.609, 20.029], [5.246, 1.832, 19.587], [7.102, 9.519, 18.075], [3.596, 1.778, 23.264], [5.36, 4.464, 14.918], [0.249, 9.224, 18.222], [7.013, 7.037, 18.068], [1.847, 2.927, 23.691], [5.342, 8.175, 23.686], [3.129, 2.217, 14.677], [6.67, 4.423, 17.832], [7.089, 7.028, 23.253], [3.631, 4.164, 18.162], [7.087, 5.773, 21.669], [5.429, 8.345, 17.569], [8.842, 9.615, 22.16], [0.096, 1.776, 23.264], [9.12, 7.205, 19.45], [4.366, 7.13, 18.684], [0.051, 5.869, 19.62], [7.098, 3.248, 21.87], [8.838, 8.177, 23.685], [1.621, 3.568, 16.289], [1.744, 4.486, 20.017], [1.84, 9.615, 22.161], [3.59, 8.498, 21.874], [1.95, 9.714, 20.032], [0.334, 2.344, 14.389], [1.841, 5.735, 23.635], [8.846, 2.928, 23.691], [8.832, 10.268, 19.949], [0.09, 7.029, 23.258], [6.305, 6.208, 11.271], [0.08, 4.645, 11.654], [1.897, 8.617, 18.618], [1.959, 3.592, 11.31], [10.134, 10.551, 14.639], [5.511, 2.072, 15.946], [7.096, 1.612, 17.896], [5.402, 9.955, 16.248], [0.291, 4.881, 17.922], [5.293, 8.596, 14.121], [1.344, 0.161, 15.871], [9.129, 6.812, 16.589], [7.149, 5.662, 16.134], [6.563, 0.109, 11.392], [10.359, 5.524, 16.34], [6.948, 10.222, 14.025], [3.532, 9.536, 14.509], [10.211, 9.016, 13.14], [2.008, 9.657, 12.227], [4.922, 2.738, 14.394]]}, "run_times": ["melt and quench of 2 cells with the learned potential PET-MAD, 64 runs (164 atoms): 1,967 to 5,320 s each on 4 vCPUs (AMD EPYC, Intel Xeon).", "r²SCAN relaxation, 128 runs (164 atoms): 101 to 835 s each on 16 vCPUs (AMD EPYC, Intel Xeon).", "HSE06 single point, 4 runs (164 atoms): 487 to 615 s each on 16 vCPUs (AMD EPYC)."]}